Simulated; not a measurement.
{"defect": "interstitial O", "place": "1.2 Å into the Si₀.₇₅Ge₀.₂₅ from interface 2, strained Si₀.₇₅Ge₀.₂₅(110) under SiO₂", "stack": "SiO₂ on strained Si₀.₇₅Ge₀.₂₅(110)", "series": ["interstitial O in a stack of SiO₂ on strained Si₀.₇₅Ge₀.₂₅(110), by its depth at interface 2, strained Si₀.₇₅Ge₀.₂₅(110) under SiO₂"], "model": "The clean cell has 231 atoms and is 10.9 × 11.5 Å in the plane. It repeats 19 Å of Si₀.₇₅Ge₀.₂₅ and 12 Å of amorphous SiO₂, with no vacuum. In the plane the Si₀.₇₅Ge₀.₂₅ has r²SCAN's lattice constant of Si (a = 5.444 Å). The alloy has its share of Ge in each plane, at random, but its atoms that bond to the film's anions are all Si, and so are those that bear H. Its band edges are those of a 16-atom cell, which in r²SCAN lay within 0.06 eV (about 10% of the gap) of the mean of six random 64-atom ones. The film is one small, fully bonded network of about 2.3 g/cm³, which stands in for the glass. The channel's atoms with one, two and three bonds to O number 10, 1 and 0 at interface 1, and 10, 0 and 0 at interface 2. The cell has the bonds of a model of SiO₂ on Si(110). That is one of 48 networks that were annealed by switching bonds under a model of springs, with six H atoms on chosen sorts of site. The learned potential PET-MAD relaxed the lowest, and r²SCAN chose among eight for a low energy, a clean gap, a small field in the channel and a usual density. The cell was aged until 47 anneals and pushes with PET-MAD proposed nothing that r²SCAN put 0.01 eV lower. r²SCAN then relaxed its atoms and its period. A real interface has many local structures, and this is only one.", "method": "Plane-wave PAW DFT in our DFT code, with waves that fade out about a cutoff of 510 eV and end at 561, the one k-point (¼, ¼, ¼) and 0.01 eV of Gaussian smearing. The meta-GGA r²SCAN and the screened hybrid HSE06 each relaxed all the atoms, at a fixed lattice. The learned potential PET-MAD, which knows no charge, relaxed 110 starts near this site and proposed 17 forms. Rough neutral single points, and then the relaxed states' orbitals, suggested which charges could be stable with the Fermi level between about -1.6 and 2.5 eV on HSE06's scale below. No charge past ±4 was tried, nor past ±2 in a cell that differs from the clean one only by an O atom or an added H. r²SCAN relaxed the likeliest forms, and some that were built by rule, with the charge +1, 0, −1 or −2. In each charge that it held, it also relaxed any new form among the lowest two that another learned potential found from those forms and 32 or more distortions. That search had two rounds, whose starts and forms are counted together, repeats included. The second had more and other distortions, and handed up to twice as many forms to r²SCAN. HSE06 relaxed the lowest of them and further starts, with the charge +1, 0, −1 or −2. Each charge's lowest state was then solved again, in every functional, with a free spin and a search for lower electronic states. A charge counts only if it stays at the defect. Its periodic images are removed by this study's own solution of Komsa and Pasquarello's model, with a Gaussian charge and a fitted dipole between layers of calculated permittivity, lined up at the far atoms. As a check, HSE06 relaxed each state again in a cell of twice the area, without that search. A layer's band edges are calculated apart, in the same functional on a k-mesh, and lined up by the potential at its inner atoms. They are the bulk material's, and lack a thin layer's confinement, though a monolayer's are those of the lone sheet. A crystal's have r²SCAN's shift from spin–orbit coupling, which nothing else has, and a glass's lie in the tails of its bands. No energy has vibrations or temperature.", "known_errors": "Against 10 measured levels of dangling bonds at Si and SiC under SiO₂, HSE06 was 0.58 eV off on average (28% of the gap). That failed our check, as it did no better between like cases than predicting no change. On Si its +1/0 levels were on average 0.31 eV too low (28%), and its 0/−1 levels 0.13 eV too high (12%). On SiC those of a C adatom over a second-layer C, which may not be the measured centre, were 2.01 eV too high (62%). Against 46 measured levels of main-group defects in bulk crystals, placed in the middle of such stacks' channels, HSE06 gave a value for 43, and was 0.13 eV off on average (7% of the gap). That missed our marks, but beat predicting no change between like cases. Against 24 measured levels of transition metals placed likewise, HSE06 was 0.18 eV off on average (13% of the gap). That passed our check. Against 9 measured levels in insulators, which are less surely assigned, HSE06 gave a value for 7, and was 0.54 eV off on average (8% of the insulator's calculated gap), mostly too low. That missed our marks, but beat predicting no change between like cases. Against 36 measured valence offsets at insulators, HSE06 was 0.73 eV off on average (36% of their size), mostly too low. That missed our marks, but beat predicting no change between like cases. HSE06's isotropic hyperfine couplings were a median of 22% from 9 measured ones. That missed our marks, but beat predicting no change between like cases. A 4×4 k-mesh moved r²SCAN's formation energies of seven defects by up to 0.03 eV (about 1%) in a stack on Si that is 12 Å wide, and a Si vacancy's by 0.18 eV (about 5%) in one of 11 Å. The search for forms had one round unless the method says two, and it can miss a lower one, above all in a glass. After one round, a harder search put some charge over 0.1 eV lower in r²SCAN in 18 of 70 random defects, by 0.55 eV on average (19% of those formation energies) and up to 1.3. After two, a third round did so in 8 of 50 others, by 0.47 eV on average (23% of those formation energies) and up to 1.0. A state with fewer than two unpaired electrons had our DFT code's light search for lower electronic states, and its standard one lowered none of 180 such states. In 139 defects, VASP's r²SCAN levels on the same structures differed by 0.02 eV on average (0.8% of the first layer's HSE06 gap).", "notes": ["In HSE06's charge −1 and −2 the defect's rebonding has left Si8 short of a bond, about 5 Å away and 0.9 Å into the Si₀.₇₅Ge₀.₂₅ from interface 2, strained Si₀.₇₅Ge₀.₂₅(110) under SiO₂. In charge −1 an unpaired electron is centred there. A carrier on such an atom counts as staying at the defect, but the place given and the model of the images don't follow it there. ", "In charge −1 it lies 0.1 Å into the Si₀.₇₅Ge₀.₂₅ from interface 2, strained Si₀.₇₅Ge₀.₂₅(110) under SiO₂.", "In charge −2 it lies 0.2 Å into the Si₀.₇₅Ge₀.₂₅ from interface 2, strained Si₀.₇₅Ge₀.₂₅(110) under SiO₂.", "At a level outside the gap of Si₀.₇₅Ge₀.₂₅, one of the two charges would in time give its carrier to those bands. It stays at the defect here, since this thin cell's gap is wider or its own atoms hold it."], "conventions": "Edges, levels and orbitals count from each functional's own valence edge of Si₀.₇₅Ge₀.₂₅, where that layer comes nearest to the defect. A formation energy has the Fermi level there, and exchanges atoms with O₂ molecules. Atoms keep their numbers in the clean stack. The near atoms' places count from the defect's centre, with z across the layers. Each is at its periodic image nearest that, so a bond may cross the cell's edge. An IAO charge is an atom's charge in our DFT code's intrinsic atomic orbitals. A distortion includes any shift of whole layers against each other, which so small a cell can exaggerate.", "band_edges_eV": {"HSE06": {"Si₀.₇₅Ge₀.₂₅": {"valence": 0.0, "conduction": 0.9}, "amorphous SiO₂": {"valence": -3.87, "conduction": 3.61}}, "HISS": {"Si₀.₇₅Ge₀.₂₅": {"valence": 0.0, "conduction": 1.16}, "amorphous SiO₂": {"valence": -4.38, "conduction": 4.16}}, "TASK": {"Si₀.₇₅Ge₀.₂₅": {"valence": 0.0, "conduction": 0.82}, "amorphous SiO₂": {"valence": -3.63, "conduction": 4.87}}, "r²SCAN": {"Si₀.₇₅Ge₀.₂₅": {"valence": 0.0, "conduction": 0.55}, "amorphous SiO₂": {"valence": -3.26, "conduction": 3.1}}, "G₀W₀ from HSE06, in the bulk crystal, on HSE06's scale, with no like correction to the defect's levels": {"known_error": "G₀W₀'s edges aren't shown to be better than the hybrids'. It has no vertex terms or vibrations, its gap of Si is 1.41 eV, or 26% over the 1.12 measured at room temperature, and a start from r²SCAN made seven crystals' gaps 6 to 15% narrower.", "Si₀.₇₅Ge₀.₂₅": {"valence": -0.55, "conduction": 0.61}}}, "lowest held charges as the Fermi level rises through the gap of Si₀.₇₅Ge₀.₂₅": {"HSE06": ["0"], "HISS": ["0"], "TASK": ["0"], "r²SCAN": ["0"]}, "charge_transition_levels": [{"charges": "0/−1", "eV": {"HSE06": 3.6, "HISS": 4.07, "TASK": 3.54, "r²SCAN": 3.17}, "against Si₀.₇₅Ge₀.₂₅": {"over the conduction edge": ["HSE06", "HISS", "TASK", "r²SCAN"]}, "in_HSE06": {"both_charges_can_be_the_lowest": false, "mass_weighted_distortion_angstrom_root_u": 11.6, "note": "The two charges differ in their bonds, so the distortion and any relaxation energy include that rebonding, which may have a barrier.", "from the edges of Si₀.₇₅Ge₀.₂₅, eV": {"over_valence": 3.6, "under_conduction": -2.7}, "from the edges of amorphous SiO₂, eV": {"over_valence": 7.46, "under_conduction": 0.01}, "at the fixed atoms of charge −1": {"vertical_level_eV": 0.11, "relaxation_energy_eV": 3.49}, "eV in a cell of twice the area": 3.6}}, {"charges": "0/−2", "eV": {"HSE06": 2.28, "HISS": 2.7, "TASK": 2.17, "r²SCAN": 1.95}, "against Si₀.₇₅Ge₀.₂₅": {"over the conduction edge": ["HSE06", "HISS", "TASK", "r²SCAN"]}, "in_HSE06": {"both_charges_can_be_the_lowest": true, "mass_weighted_distortion_angstrom_root_u": 11.6, "note": "The two charges differ in their bonds, so the distortion and any relaxation energy include that rebonding, which may have a barrier.", "from the edges of Si₀.₇₅Ge₀.₂₅, eV": {"over_valence": 2.28, "under_conduction": -1.39}, "from the edges of amorphous SiO₂, eV": {"over_valence": 6.15, "under_conduction": 1.32}, "eV in a cell of twice the area": 2.26}}, {"charges": "−1/−2", "eV": {"HSE06": 0.97, "HISS": 1.33, "TASK": 0.81, "r²SCAN": 0.73}, "against Si₀.₇₅Ge₀.₂₅": {"over the conduction edge": ["HSE06", "HISS", "r²SCAN"], "in the gap": ["TASK"]}, "in_HSE06": {"both_charges_can_be_the_lowest": false, "from the edges of Si₀.₇₅Ge₀.₂₅, eV": {"over_valence": 0.97, "under_conduction": -0.08}, "from the edges of amorphous SiO₂, eV": {"over_valence": 4.84, "under_conduction": 2.63}, "eV in a cell of twice the area": 0.92}}], "U = E(q+1) + E(q−1) − 2E(q), in eV, by q": {"−1": {"HSE06": -2.62, "HISS": -2.74, "TASK": -2.72, "r²SCAN": -2.44}}, "charge_states": [{"charge": "0", "formation_energy_eV": {"HSE06": -3.55, "HISS": -3.84, "r²SCAN": -3.74}, "in_HSE06": {"net_spin_moment_mu_B": 0, "atoms": [{"atom": "O232", "bonds_angstrom": {"Si5": 1.608, "Si16": 1.637}, "bond_angles_degrees": [147.7], "iao_charge": -0.9}, {"atom": "Si5", "bonds_angstrom": {"O232": 1.608, "O231": 1.634, "Si6": 2.332, "Si2": 2.337}, "bond_angles_degrees": [104.2, 106.4, 107.4, 110.1, 111.7, 116.6], "iao_charge": 1.02, "iao_charge_in_the_clean_stack": 0.52}, {"atom": "Si16", "bonds_angstrom": {"O232": 1.637, "Si13": 2.328, "Si23": 2.347, "Si32": 2.392}, "bond_angles_degrees": [100.1, 100.3, 111.9, 114.2, 114.4, 114.6], "iao_charge": 0.57, "iao_charge_in_the_clean_stack": -0.03}], "new_bonds_angstrom": {"Si5–O232": 1.61, "Si16–O232": 1.64}, "broken_bonds_angstrom": {"Si5–Si16": 3.12}, "largest_move_of_a_host_atom_angstrom": {"within 5 Å": 0.39, "beyond": 0.28}, "included_correction_for_periodic_images_eV": 0.0, "near_atoms_angstrom": {"O232": [0.0, 0.0, 0.0], "Si5": [-1.35, -0.03, -0.87], "Si16": [0.69, 0.02, 1.48], "O231": [-0.89, -0.14, -2.44], "Si13": [1.94, -1.94, 1.39], "Si23": [1.96, 1.99, 1.32], "Si2": [-2.5, 1.96, -0.45], "Si6": [-2.51, -2.01, -0.48], "Si32": [-0.86, 0.0, 3.3], "O221": [2.45, 1.82, -2.09], "O216": [2.56, -1.73, -2.06], "Si4": [3.32, -1.88, -0.59], "Si1": [3.34, 1.9, -0.68], "Si11": [-1.01, -3.8, -0.41], "Si21": [0.43, 3.8, 1.24], "Si10": [-1.11, 3.83, -0.62], "Si22": [0.48, -3.79, 1.41]}}, "change of HSE06's formation energy in a cell of twice the area, eV": 0.01, "higher_forms_without_the_electronic_search": {"HSE06": [{"eV_higher": 0.06, "net_spin_moment_mu_B": 0, "new_bonds_angstrom": {"Si4–O232": 1.63, "Si13–O216": 1.62, "Si152–O232": 1.61}, "broken_bonds_angstrom": {"Si4–Si13": 3.21, "Si152–O216": 3.97}}], "r²SCAN": [{"eV_higher": 0.09, "net_spin_moment_mu_B": 0, "new_bonds_angstrom": {"Si4–O232": 1.63, "Si13–O216": 1.63, "Si152–O232": 1.61}, "broken_bonds_angstrom": {"Si4–Si13": 3.21, "Si152–O216": 3.97}}, {"eV_higher": 0.25, "net_spin_moment_mu_B": 0, "new_bonds_angstrom": {"Si3–O216": 1.61, "Si4–O232": 1.64, "Si152–O232": 1.63}, "broken_bonds_angstrom": {"Si3–Si4": 3.12, "Si152–O216": 3.79}}, {"eV_higher": 0.71, "net_spin_moment_mu_B": 0, "new_bonds_angstrom": {"Si4–O232": 1.65, "Si13–O216": 1.63, "Si25–O216": 1.62, "Si152–O232": 1.62}, "broken_bonds_angstrom": {"Si4–O216": 2.94, "Si13–Si25": 3.2, "Si152–O216": 5.86}}, {"eV_higher": 1.34, "net_spin_moment_mu_B": 0, "new_bonds_angstrom": {"Si3–O216": 1.61, "Si4–Si152": 2.35, "Si4–O232": 1.62, "Si13–O232": 1.65}, "broken_bonds_angstrom": {"Si3–Si4": 3.13, "Si4–Si13": 3.16, "Si152–O216": 3.19}}, {"eV_higher": 2.91, "net_spin_moment_mu_B": 0, "new_bonds_angstrom": {"Si5–O232": 1.69, "Si11–O232": 1.67}, "broken_bonds_angstrom": {"Si2–Si5": 2.89, "Si11–Si12": 3.05}}]}}, {"charge": "−1", "formation_energy_eV": {"HSE06": 0.04, "HISS": 0.23, "r²SCAN": -0.57}, "in_HSE06": {"net_spin_moment_mu_B": 1, "atoms": [{"atom": "O232", "bonds_angstrom": {"Si4": 1.642, "Si5": 1.744}, "bond_angles_degrees": [145.2], "iao_charge": -0.9}, {"atom": "Si8", "bonds_angstrom": {"H124": 1.484, "Si19": 2.319, "Si9": 2.33}, "bond_angles_degrees": [109.8, 109.9, 112.3], "iao_charge": 0.02, "iao_charge_in_the_clean_stack": 0.01}, {"atom": "Si4", "bonds_angstrom": {"O216": 1.638, "O232": 1.642, "Si13": 2.388, "Si3": 2.421}, "bond_angles_degrees": [96.1, 102.3, 103.5, 108.5, 117.8, 129.8], "iao_charge": 0.98, "iao_charge_in_the_clean_stack": 0.53}], "new_bonds_angstrom": {"Si4–O232": 1.64, "Si5–O232": 1.74}, "broken_bonds_angstrom": {"Si4–Si8": 3.28}, "largest_move_of_a_host_atom_angstrom": {"within 5 Å": 1.1, "beyond": 0.43}, "hirshfeld_spins": {"Si8": 0.48}, "hyperfine_couplings_MHz": [{"atom": "Si8", "isotope": "Si-29", "isotropic": -293.6, "principal_values": [-420.4, -231.3, -229.0]}, {"atom": "Si4", "isotope": "Si-29", "isotropic": -53.2, "principal_values": [-56.9, -52.7, -50.1]}, {"atom": "Si7", "isotope": "Si-29", "isotropic": -31.3, "principal_values": [-43.7, -25.5, -24.8]}, {"atom": "Ge20", "isotope": "Ge-73", "isotropic": -12.8, "principal_values": [-17.8, -10.5, -10.2]}], "localised_orbitals": [{"eV": 0.21, "spin": "up", "filling": 1.0, "share_on_the_near_atoms": 0.56, "largest_shares": {"Si8": 0.18, "Si16": 0.08, "Si13": 0.05, "Ge20": 0.04}}], "included_correction_for_periodic_images_eV": 0.04, "near_atoms_angstrom": {"Si5": [-0.59, -0.17, -0.76], "Si16": [0.39, 0.0, 1.45], "O232": [1.11, -0.35, -1.12], "O231": [-0.92, -0.21, -2.41], "Si2": [-2.12, 1.73, -0.4], "Si4": [2.48, -1.18, -0.76], "Si23": [1.82, 1.92, 1.26], "Si13": [1.78, -1.91, 1.4], "Si6": [-2.26, -1.86, -0.45], "Si32": [-0.93, 0.03, 3.39], "O221": [2.52, 2.02, -2.22], "Si1": [3.28, 2.05, -0.72], "Si11": [-1.01, -3.83, -0.41], "Si10": [-1.12, 3.83, -0.6], "O216": [2.77, -2.05, -2.12], "Si21": [0.42, 3.83, 1.25], "Si22": [0.44, -3.83, 1.43], "Si3": [4.53, 0.08, -0.52], "Si8": [4.49, -3.75, -0.35], "Si19": [-4.99, -3.8, 1.49], "H124": [5.28, -3.47, -1.58], "Si9": [3.3, -5.74, -0.5]}}, "change of HSE06's formation energy in a cell of twice the area, eV": 0.01, "higher_forms_without_the_electronic_search": {"r²SCAN": [{"eV_higher": 0.1, "net_spin_moment_mu_B": 1, "new_bonds_angstrom": {"Si5–O232": 1.73, "Si11–O232": 1.68}, "broken_bonds_angstrom": {"Si11–Si12": 2.86}}]}}, {"charge": "−2", "formation_energy_eV": {"HSE06": 1.02, "HISS": 1.56, "r²SCAN": 0.17}, "in_HSE06": {"net_spin_moment_mu_B": 0, "atoms": [{"atom": "O232", "bonds_angstrom": {"Si5": 1.706, "Si4": 1.712}, "bond_angles_degrees": [157.4], "iao_charge": -0.93}, {"atom": "Si4", "bonds_angstrom": {"O216": 1.681, "O232": 1.712, "Si3": 2.392, "Si13": 2.392}, "bond_angles_degrees": [85.4, 92.0, 96.1, 107.1, 118.0, 154.9], "iao_charge": 0.86, "iao_charge_in_the_clean_stack": 0.53}, {"atom": "Si8", "bonds_angstrom": {"H124": 1.497, "Si9": 2.357, "Si19": 2.378}, "bond_angles_degrees": [99.1, 100.7, 101.5], "iao_charge": -0.13, "iao_charge_in_the_clean_stack": 0.01}], "new_bonds_angstrom": {"Si4–O232": 1.71, "Si5–O232": 1.71}, "broken_bonds_angstrom": {"Si4–Si8": 2.66}, "largest_move_of_a_host_atom_angstrom": {"within 5 Å": 0.8, "beyond": 0.33}, "included_correction_for_periodic_images_eV": 0.18, "near_atoms_angstrom": {"Si5": [-0.52, -0.31, -0.73], "Si16": [0.38, 0.02, 1.48], "O232": [1.11, -0.74, -1.02], "O231": [-0.83, -0.19, -2.39], "Si2": [-2.09, 1.67, -0.39], "Si23": [1.81, 1.92, 1.27], "Si13": [1.78, -1.86, 1.5], "Si6": [-2.27, -1.91, -0.43], "Si4": [2.63, -1.45, -0.7], "Si32": [-0.97, 0.05, 3.38], "O221": [2.52, 1.9, -2.19], "Si1": [3.3, 1.99, -0.7], "Si11": [-0.99, -3.85, -0.41], "Si10": [-1.13, 3.79, -0.57], "Si21": [0.42, 3.84, 1.26], "Si22": [0.46, -3.8, 1.44], "O216": [2.87, -1.8, -2.33], "Si3": [4.52, 0.0, -0.47], "Si8": [4.28, -3.53, -0.44], "Si19": [-5.12, -3.77, 1.4], "H124": [5.27, -3.6, -1.56], "Si9": [3.33, -5.68, -0.51]}}, "change of HSE06's formation energy in a cell of twice the area, eV": -0.04, "higher_forms_without_the_electronic_search": {"r²SCAN": [{"eV_higher": 0.27, "net_spin_moment_mu_B": 0, "new_bonds_angstrom": {"Si5–O232": 1.72, "Si11–O232": 1.74}}]}}], "to_add_to_HSE06's_formation_energies_eV": {"with O from amorphous SiO₂ that is in equilibrium with the element Si": 4.29}, "charges_tried_and_not_held": {"HSE06": {"+1": "a hole lay in the stack's own filled states, wholly or in part"}, "r²SCAN": {"+1": "a hole lay in the stack's own filled states, wholly or in part"}}, "agreement_of_the_functionals": {"formation_energies_of_one_sign": "2 of 3"}, "run_times": ["r²SCAN relaxation in our DFT code (231 atoms): 51 s on 16 vCPUs (AMD EPYC).", "search of the defect's forms with the learned potential PET-MAD, 2 runs (232 atoms): 313 to 621 s each on 16 vCPUs (AMD EPYC, Intel Xeon).", "r²SCAN single point with a search for lower states in our DFT code (231 atoms): 155 s on 16 vCPUs (AMD EPYC).", "r²SCAN rough single points on the proposed forms in our DFT code, 5 runs (232 atoms): 64 to 124 s each on 16 vCPUs (AMD EPYC 9755).", "r²SCAN relaxation in our DFT code, 24 runs (231 to 232 atoms): 11 to 28 s each on one H100.", "relaxations with a learned potential, and not DFT, 5 runs (232 atoms): 5 to 11 s each on one shared H100.", "r²SCAN single point with a search for lower states in our DFT code, 5 runs (232 atoms): 12 to 17 s each on one H100.", "HSE06 relaxation in our DFT code (231 atoms): 279 s on 16 vCPUs (AMD EPYC).", "HSE06 single point with a search for lower states in our DFT code (231 atoms): 31 s on one H200.", "HSE06 relaxation in our DFT code, 8 runs (232 to 463 atoms): 13 to 65 s each on one H100.", "HSE06 single point with a search for lower states in our DFT code, 5 runs (232 atoms): 34 to 138 s each on one H100.", "HISS single point with a search for lower states in our DFT code, 3 runs (232 atoms): 61 to 75 s each on one H100.", "HISS single point with a search for lower states in our DFT code (231 atoms): 48 s on one H200.", "TASK single point with a search for lower states in our DFT code, 3 runs (232 atoms): 12 to 14 s each on one H100.", "TASK single point with a search for lower states in our DFT code (231 atoms): 124 s on 16 vCPUs (AMD EPYC).", "HSE06 relaxation in our DFT code (462 atoms): 39 s on one H200."]}